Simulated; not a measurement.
{"material": "GaSe-type GaInS₂ (S–Ga–In–S from the bottom) on SnS₂, parallel", "series": ["One layer on SnS₂, parallel, on a common lattice: the upper layer changes", "GaSe-type GaInS₂ (S–Ga–In–S from the bottom) on one layer, parallel, on a common lattice: the lower layer changes"], "method": "Plane-wave PAW DFT in VASP, with static nuclei and a dipole correction, for a free-standing stack. It's relaxed in r²SCAN+rVV10 at 480 eV and 12×12 k-points, and again in each of rev-vdW-DF2, optB86b-vdW and LDA, on that method's own lattice. The layers are strained to one lattice, at which their tensions cancel, so there is no moiré. HSE06-D3(BJ) gives single points on the r²SCAN+rVV10 structures, at 350 eV and 9×9 k-points. Levels are generalised Kohn–Sham ones, on the mesh and the lines of symmetry, or for HSE06 on its mesh and at the main method's edges and valleys. Spin–orbit coupling is left out unless it's named, and starts with spin were tried in r²SCAN+rVV10. Each layer's type of structure is assumed, and it may never have been made in that form. The whole upper layer is shifted along the cell's long diagonal, and at each shift only its mean place in the plane is held. Each stacking keeps its symmetry, which in the hollows is threefold. Barriers and stresses are read from a Fourier series through those energies and slopes. Real bilayers switch by moving their walls, so the barrier gives no coercive field. The FFT grids are set by hand, so that compared runs share them, and VASP warns wherever one is under its accurate size.", "definitions": "In the eclipsed stacking the facing anions lie over each other, and the hollow ones are a third and two thirds of the cell's long diagonal from it. A stacking's letters are its planes' sites from the bottom, with capitals for the anions and a space between layers. Two layers are parallel if the sites run the same way from the first plane of each to its second. The binding energy is against the layers alone on the same lattice, per area of one interface, and a spacing is between the facing planes of atoms. The potential's step is the electrostatic potential in the vacuum above less that below, and so is positive where the dipole points up. An electron's vacuum level is that much higher below than above. The polarisation is the dipole per area, which is ε₀ times the step. The moved electrons are those that cross the middle of a gap as the layers are put together.", "known_errors": ["Against measurements, r²SCAN+rVV10's mean absolute error, as a share of their mean, is 16% for the steps of BN's and four dichalcogenides' parallel stacks of 2 to 6 layers (chiefly Wang et al., arXiv:2108.07659, and Cao et al., arXiv:2407.20303; 14 values, mostly too low; 18% in changes between like cases, with 13 of 16 the right way; mark met); 2.8% for a BN bilayer's steps up to 1.7 GPa (arXiv:2609.30491; 5 values, mostly too high; 13% in changes between like cases, with 10 of 10 the right way; mark met); 6% for the splittings at K between the layers of WSe₂ (2 values; 36% in changes between like cases, with 1 of 1 the right way; mark met); 7% for bilayers' shear modes (10 values, mostly too low; 29% in changes between like cases, with 4 of 4 the right way; mark met); 6% for their breathing modes (7 values, mostly too low; 48% in changes between like cases, with 5 of 5 the right way; mark met); 51% for a shear wall's width in WS₂ (Weston et al., arXiv:1911.12664, who don't define it; 1 value, too high; mark missed); 0.3% for hexagonal layers' lattice constants, against their bulk crystals' (11 values, mostly too high; 2.2% in changes between like cases, with 53 of 53 the right way; mark met); 1.6% for the distances between layers' middles, against their bulk crystals' (13 values, mostly too high; 3.4% in changes between like cases, with 67 of 67 the right way; mark met). The marks are our own, and were set beforehand.", "Barriers and binding energies weren't checked against measurements. In an early sample of these bilayers, the bridge's energy differs from the RPA's by 6% (40 cases, and 30% at worst) in r²SCAN+rVV10, and by 77% (40 cases, mostly above, and 124% at worst) in HSE06-D3(BJ). Neither the RPA nor HSE06-D3(BJ) has its own spacings, on which that energy depends steeply.", "The LDA has no long-range dispersion. Its binding energies in an early sample of bilayers differ from r²SCAN+rVV10's by 34% (144 cases, mostly below, and 50% at worst).", "In an early sample, Quantum ESPRESSO differs from VASP by 7% (47 cases, mostly below, and at worst −9.9 against +1.9 mV) in the step, and 11% (56 cases, mostly below, and 18% at worst) in the bridge's energy. Each such percentage is the sum of the differences' sizes over the sum of the values'. A later case can differ by more than the sample's worst.", "A Janus layer's own step differs between the codes through Quantum ESPRESSO's potentials, which were made for PBE. In one MoSSe layer its step is 11% under VASP's with PseudoDojo's and 5% over with SG15's, while harder potentials move VASP's by under 2%.", "Band edges and gaps weren't checked against measurements. These methods' gaps, HSE06's included, are usually under a free layer's quasiparticle gap."], "layers_from_the_bottom": [{"layer": "SnS₂", "structure": "octahedral (T)", "r²SCAN+rVV10": {"own_lattice_constant_A": 3.655, "strain_percent": 0.74, "size_of_its_own_step_V": 0.0}}, {"layer": "GaSe-type GaInS₂ (S–Ga–In–S from the bottom)", "structure": "of GaSe's type", "r²SCAN+rVV10": {"own_lattice_constant_A": 3.709, "strain_percent": -0.74, "size_of_its_own_step_V": 0.437}}], "symmetry": "The two hollow stackings aren't related by symmetry, so they can differ in energy, and their dipoles needn't be opposite.", "lattice_constant_A": {"r²SCAN+rVV10": 3.682, "rev-vdW-DF2": 3.705, "optB86b-vdW": 3.696, "LDA": 3.64}, "binding_energy_in_the_lower_hollow_meV_per_A2": {"r²SCAN+rVV10": 15.34, "LDA": 10.03}, "stackings": {"first hollow": {"sites": "AbC AbbA", "spacing_A": {"r²SCAN+rVV10": 3.083, "rev-vdW-DF2": 2.963, "optB86b-vdW": 2.975, "LDA": 2.817}, "potential's_step_mV": {"r²SCAN+rVV10": -402.6, "rev-vdW-DF2": -293.0, "optB86b-vdW": -315.1, "LDA": -330.1, "HSE06-D3(BJ)": -437.3}, "upward_force_left_on_the_upper_layer_eV_per_A_per_cell": {"HSE06-D3(BJ)": -0.072}, "electrons_moved_up_1e12_per_cm2": {"r²SCAN+rVV10": [-1.2]}, "shear_mode_of_rigid_layers_per_cm": {"r²SCAN+rVV10": 17.2, "rev-vdW-DF2": 18.8, "optB86b-vdW": 18.6, "LDA": 20.6}, "breathing_mode_of_rigid_layers_per_cm": {"r²SCAN+rVV10": 28.9, "rev-vdW-DF2": 29.6, "optB86b-vdW": 29.6, "LDA": 30.2}, "gap_eV": {"r²SCAN+rVV10": 1.186, "rev-vdW-DF2": 0.879, "rev-vdW-DF2 with spin–orbit coupling": 0.877, "optB86b-vdW": 0.91, "LDA": 0.863, "HSE06": 1.689}, "valence_and_conduction_edges_against_the_vacuum_above_eV": {"r²SCAN+rVV10": [-6.8, -5.614], "rev-vdW-DF2": [-6.666, -5.788], "rev-vdW-DF2 with spin–orbit coupling": [-6.66, -5.783], "optB86b-vdW": [-6.654, -5.744], "LDA": [-6.627, -5.764], "HSE06": [-7.116, -5.428]}, "their_places": {"r²SCAN+rVV10": ["0.28 of the way from Γ to K, with 8% and 92% on the layers from the bottom", "M, with 98% and 2% on the layers from the bottom"], "rev-vdW-DF2 with spin–orbit coupling": ["0.28 of the way from Γ to K, with 12% and 88% on the layers from the bottom", "M, with 96% and 4% on the layers from the bottom"], "HSE06": ["0.28 of the way from Γ to K, with 8% and 92% on the layers from the bottom", "M, with 98% and 2% on the layers from the bottom"]}}, "second hollow": {"sites": "AbC BccB", "energy_over_the_first_hollow_meV_per_cell": {"r²SCAN+rVV10": -1.66, "optB86b-vdW": 3.37, "LDA": 1.97, "HSE06-D3(BJ)": 2.19}, "spacing_A": {"r²SCAN+rVV10": 3.107, "rev-vdW-DF2": 3.035, "optB86b-vdW": 3.033, "LDA": 2.898}, "potential's_step_mV": {"r²SCAN+rVV10": -393.9, "rev-vdW-DF2": -285.1, "optB86b-vdW": -307.0, "LDA": -321.1, "HSE06-D3(BJ)": -433.8}, "upward_force_left_on_the_upper_layer_eV_per_A_per_cell": {"HSE06-D3(BJ)": -0.069}, "electrons_moved_up_1e12_per_cm2": {"r²SCAN+rVV10": [-1.68]}, "shear_mode_of_rigid_layers_per_cm": {"r²SCAN+rVV10": 17.1, "rev-vdW-DF2": 16.9, "optB86b-vdW": 17.1, "LDA": 18.5}, "breathing_mode_of_rigid_layers_per_cm": {"r²SCAN+rVV10": 31.0, "rev-vdW-DF2": 31.1, "optB86b-vdW": 31.4, "LDA": 32.7}, "gap_eV": {"r²SCAN+rVV10": 1.175, "rev-vdW-DF2": 0.87, "rev-vdW-DF2 with spin–orbit coupling": 0.868, "optB86b-vdW": 0.901, "LDA": 0.855, "HSE06": 1.68}, "valence_and_conduction_edges_against_the_vacuum_above_eV": {"r²SCAN+rVV10": [-6.806, -5.631], "rev-vdW-DF2": [-6.683, -5.813], "rev-vdW-DF2 with spin–orbit coupling": [-6.677, -5.809], "optB86b-vdW": [-6.668, -5.767], "LDA": [-6.653, -5.798], "HSE06": [-7.123, -5.443]}, "their_places": {"r²SCAN+rVV10": ["0.28 of the way from Γ to K, with 8% and 92% on the layers from the bottom", "M, with 98% and 2% on the layers from the bottom"], "rev-vdW-DF2 with spin–orbit coupling": ["0.28 of the way from Γ to K, with 11% and 89% on the layers from the bottom", "M, with 97% and 3% on the layers from the bottom"], "HSE06": ["0.28 of the way from Γ to K, with 7% and 93% on the layers from the bottom", "M, with 98% and 2% on the layers from the bottom"]}}, "bridge": {"sites": "midway between the hollows", "energy_over_the_first_hollow_meV_per_cell": {"r²SCAN+rVV10": 15.36, "LDA": 19.86, "HSE06-D3(BJ)": 23.81}, "spacing_A": {"r²SCAN+rVV10": 3.22, "LDA": 3.016}, "potential's_step_mV": {"r²SCAN+rVV10": -402.6, "LDA": -335.6, "HSE06-D3(BJ)": -436.6}, "upward_force_left_on_the_upper_layer_eV_per_A_per_cell": {"HSE06-D3(BJ)": -0.068}}, "eclipsed": {"sites": "AbC CaaC", "energy_over_the_first_hollow_meV_per_cell": {"r²SCAN+rVV10": 73.15, "optB86b-vdW": 81.04, "LDA": 71.57, "HSE06-D3(BJ)": 108.13}, "spacing_A": {"r²SCAN+rVV10": 3.803, "rev-vdW-DF2": 3.713, "optB86b-vdW": 3.705, "LDA": 3.672}, "potential's_step_mV": {"r²SCAN+rVV10": -420.5, "rev-vdW-DF2": -334.2, "optB86b-vdW": -352.2, "LDA": -379.9, "HSE06-D3(BJ)": -444.1}, "upward_force_left_on_the_upper_layer_eV_per_A_per_cell": {"HSE06-D3(BJ)": -0.061}}}, "sliding_between_the_hollows": {"change_in_the_step_from_the_first_to_the_second_mV": {"r²SCAN+rVV10": 8.7, "rev-vdW-DF2": 7.9, "optB86b-vdW": 8.1, "LDA": 9.0, "HSE06-D3(BJ)": 3.5}, "half_the_change_in_polarisation_pC_per_m": {"r²SCAN+rVV10": 0.039, "rev-vdW-DF2": 0.035, "optB86b-vdW": 0.036, "LDA": 0.04, "HSE06-D3(BJ)": 0.015}, "methods_agree_on_that_change's_sign": "yes", "methods_agree_on_the_lower_hollow": "no", "barrier_from_the_lower_hollow_meV_per_cell": {"r²SCAN+rVV10": 17.06, "LDA": 19.86}, "barrier_from_the_lower_hollow_meV_per_A2": {"r²SCAN+rVV10": 1.453, "LDA": 1.731}, "barrier_from_the_higher_hollow_meV_per_cell": {"r²SCAN+rVV10": 15.4, "LDA": 17.88}, "largest_shear_stress_out_of_the_lower_hollow_MPa": {"r²SCAN+rVV10": 334.0, "optB86b-vdW": 378.0, "LDA": 430.0}}, "r²SCAN+rVV10_along_the_long_diagonal": {"shift_from_the_eclipsed_stacking_A": [0.0, 1.063, 2.126, 2.657, 3.189, 3.72, 4.252, 5.315], "energy_meV_per_cell": [73.15, 47.02, 0.0, 9.11, 15.36, 7.68, -1.66, 46.29], "spacing_A": [3.803, 3.499, 3.083, 3.156, 3.22, 3.171, 3.107, 3.5], "potential's_step_mV": [-420.5, -414.2, -402.6, -403.5, -402.6, -397.5, -393.9, -412.0]}, "second_code": {"method": "rev-vdW-DF2 in Quantum ESPRESSO, with PseudoDojo's norm-conserving potentials at 90 Ry, on VASP's structures", "bridge's_energy_over_the_first_hollow_meV_per_cell": {"Quantum ESPRESSO": 19.26}, "first_hollow's_step_mV": {"VASP": -293.0, "Quantum ESPRESSO": -261.2}}, "r²SCAN+rVV10_structure_in_the_second_hollow": {"cell_A": [[3.1888, -1.8411, 0.0], [3.1888, 1.8411, 0.0], [0.0, 0.0, 26.0]], "fractional_positions": {"S": "0.0000 0.0000 0.2887; 0.6667 0.6667 0.4008; 0.3333 0.3333 0.5203; 0.3333 0.3333 0.7099", "Sn": "0.3333 0.3333 0.3447", "Ga": "0.6667 0.6667 0.5600", "In": "0.6667 0.6667 0.6607"}}, "run_times": ["rev-vdW-DF2 single point in Quantum ESPRESSO, 3 runs (7 atoms): 268 to 311 s each on 16 vCPUs (AMD EPYC)."]}